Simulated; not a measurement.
{"material": "amorphous Si₆₄N₂₆C₁₀ at 2.445 g/cm³", "nominal_atomic_percent": {"C": 10.0, "N": 26.0, "Si": 64.0}, "how_its_cells_were_made": "Learned potentials (NEPs) cooled 6 melts of about 100 atoms (starting temperature 3300 to 4200 K) at 7.3 to 33 K/ps, at the stated density. Of several coolings of each, the amorphous one of lowest energy was annealed by the learned potential PET-MAD. The amorphous ones were 2 from NEP89 and 4 from the NEP fitted to PBEsol. VASP, in r²SCAN+rVV10 without spin, then relaxed each glass's atoms at 0 K. Springs hindered gas molecules from forming while it was hot. The density is an input. So fast a quench leaves far more dangling bonds than a real film has, and the composition may really crystallise or unmix.", "cell": "Number 1 of 6. One cell's values scatter about the glass's.", "atoms_in_the_cell": {"C": 10, "N": 26, "Si": 64}, "structure": {"method": "A learned potential's quench, last relaxed in r²SCAN+rVV10 by our DFT code.", "cubic_cell_side_angstrom": 11.572, "positions_angstrom": {"C": [[10.04, 8.44, 2.13], [8.26, 6.82, 6.71], [4.05, 4.41, 6.8], [9.5, 5.59, 9.24], [11.5, 1.85, 1.88], [8.37, 9.87, 11.2], [10.82, 8.42, 7.82], [11.39, 10.58, 11.5], [9.08, 9.52, 5.22], [6.93, 8.2, 1.23]], "N": [[0.5, 10.5, 2.82], [2.84, 10.62, 11.3], [8.19, 9.52, 8.13], [10.06, 0.48, 4.09], [6.61, 4.87, 8.29], [1.12, 1.01, 4.53], [6.85, 2.91, 6.07], [5.77, 0.52, 6.78], [11.43, 11.03, 6.5], [7.3, 0.55, 9.13], [8.64, 2.03, 2.21], [4.22, 0.11, 9.07], [8.12, 10.54, 2.59], [10.08, 3.8, 0.22], [7.34, 0.47, 4.4], [2.14, 1.24, 10.58], [5.17, 6.65, 11.08], [7.75, 3.22, 10.32], [2.89, 11.38, 6.58], [5.54, 2.61, 8.62], [10.08, 11.17, 9.03], [8.68, 0.44, 6.68], [1.34, 10.7, 8.91], [9.25, 1.11, 11.28], [7.34, 7.37, 9.67], [7.88, 5.58, 0.13]], "Si": [[10.36, 7.4, 9.55], [4.55, 5.01, 10.81], [5.67, 0.89, 8.46], [8.52, 11.25, 8.23], [11.55, 9.57, 1.43], [9.94, 2.17, 0.96], [5.77, 3.67, 7.25], [1.31, 11.14, 10.65], [6.48, 6.99, 2.75], [7.7, 1.49, 10.59], [5.78, 0.79, 0.35], [6.43, 9.84, 0.08], [1.43, 6.18, 5.27], [0.01, 0.6, 3.23], [9.38, 5.38, 5.99], [10.09, 8.49, 4.01], [10.18, 6.47, 2.12], [6.86, 6.56, 5.38], [8.05, 5.44, 1.88], [4.14, 1.12, 3.62], [6.89, 6.91, 11.3], [7.21, 1.16, 5.98], [6.25, 3.81, 9.67], [2.16, 2.35, 4.09], [3.71, 0.45, 10.72], [0.74, 6.65, 10.84], [1.17, 3.2, 2.02], [2.18, 6.87, 8.85], [2.23, 7.39, 3.34], [9.9, 11.26, 5.62], [9.84, 11.1, 10.79], [3.86, 8.5, 8.43], [3.86, 10.34, 2.87], [1.08, 3.51, 8.06], [2.34, 3.83, 6.01], [10.8, 6.26, 4.37], [7.8, 6.14, 8.44], [0.45, 7.03, 7.31], [3.69, 4.1, 1.39], [4.24, 6.0, 3.03], [4.76, 8.33, 10.64], [1.54, 2.81, 10.33], [10.77, 5.04, 7.89], [1.52, 7.87, 1.13], [3.35, 9.29, 0.69], [9.06, 8.56, 6.92], [5.21, 9.57, 4.68], [3.99, 5.79, 5.47], [7.56, 4.14, 5.0], [8.43, 8.73, 9.72], [8.48, 9.24, 1.44], [7.54, 3.32, 2.72], [11.43, 4.86, 0.73], [4.47, 11.56, 5.72], [8.58, 0.6, 3.18], [1.39, 11.26, 5.63], [11.37, 10.33, 8.14], [3.17, 4.78, 8.62], [8.89, 4.51, 10.73], [1.77, 9.77, 3.83], [7.47, 10.24, 4.23], [4.87, 7.8, 6.24], [2.98, 10.73, 8.21], [5.37, 2.44, 2.09]]}}, "density": {"method": "It's an input.", "g_per_cm3": 2.45}, "pressure": {"method": "The static pressure at that density, in r²SCAN+rVV10 by our DFT code.", "known_error": "It was within 1.5 GPa of VASP's in 19 films. It depends on the quench, and isn't a prediction of a deposited film's stress.", "gpa": -7.2}, "thermal_conductivity": {"method": "Calculated by the harmonic theory of Allen and Feldman, in r²SCAN+rVV10 without spin, by our plane-wave PAW DFT code. That relaxed the cell's atoms again at its volume, to 0.003 eV/Å, and found its force constants by perturbation theory, at 500 eV and the k-point (¼, ¼, ¼). They were interpolated to 4×4×4 wavevectors, with the long-ranged forces of the Born charges. A mode's diffusivity sums its couplings to the others by the heat flux, and we gave that sum's delta function a Gaussian's standard deviation of 1.3 meV, which is four spacings of the lower half of the modes. The modes have Bose–Einstein statistics, and the structure is frozen at every temperature. Anharmonicity, the long free paths of sound waves, any electrons' heat and a film's interfaces are left out.", "known_error": "It failed its check, and can read far too low. For 17 films of silicon nitride, silicon and carbon at room temperature, it gave a median 0.7 of the measured value, and 0.4 to 1.0 for eight in ten. It told them apart no better than one constant does. Hydrogenated silicon came out at a third of the measured value, and a bulk diamond-like carbon at under a tenth. Three carbon films read 0.8 to 1.5 at room temperature, and 0.4 to 0.9 at 100 K.", "cautions": ["Some of these results are doubtful; see the notes after them."], "at_300_k_w_per_m_k": 0.904, "along_x_y_and_z_at_300_k_w_per_m_k": [0.874, 0.803, 1.04], "by_temperature_w_per_m_k": {"100 K": 0.435, "150 K": 0.632, "200 K": 0.761, "250 K": 0.847, "300 K": 0.904, "400 K": 0.975, "500 K": 1.01, "600 K": 1.04}, "notes_on_the_results": {"cautions": ["In this cell, halving or doubling the Gaussian changes the value at 100 K by 18%."]}}, "dielectric_response": {"method": "Perturbation theory in r²SCAN+rVV10 by our DFT code, on a shifted 2×2×2 mesh, with the ions' part from the harmonic modes at Γ. One soft mode can dominate that part in a cell.", "known_error": "These weren't checked against measurements, and defect levels in a quenched cell's gap can inflate them. In 16 cells the electronic constant was a median 7% above that of a method in VASP, and the static one 11%.", "electronic_dielectric_constant": 11.1, "static_dielectric_constant": 14.8, "mean_born_charges_e": {"C": -2.8, "N": -3.14, "Si": 1.71}}, "run_times": ["r²SCAN+rVV10 relaxation, perturbation theory with a field and Allen–Feldman sums in our DFT code (100 atoms): 729 s on 16 vCPUs (AMD EPYC)."]}